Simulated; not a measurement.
{"formula": "SiO2", "space_group": "Imma", "property": "band gap under pressure", "method": {"name": "r²SCAN, from cells of slightly less and more volume with the shape and atoms relaxed, at 0 K", "program": "dft", "known_error": "In our tests of r²SCAN on nine mostly stiff crystals without moments, the gap's dE/d ln V was on average 1.0 eV from the measured one and its dE/dP 7 meV per GPa, though a soft crystal's error per GPa can be many times that."}, "notes": ["The remaining notes are on the crystal's structure and ground state.", "The gap in r²SCAN is typically 20 to 30% too narrow, by our tests."], "caution": "Some of these results are doubtful; see the notes after them.", "values": {"gap_slope_with_pressure_meV_per_GPa": null, "gap_slope_with_log_volume_eV": null, "least_direct_gap_slope_with_log_volume_eV": null, "hydrostatic_bulk_modulus_GPa": 83.5}, "measured": ["Measured on SiO2 (rutile type, P42/mnm): bulk modulus 306 GPa (single crystal, Brillouin scattering).", "Measured on SiO2 (amorphous, fused quartz): bulk modulus 36.5 GPa (approximate).", "Measured on SiO2 (phase not stated): bulk modulus 38 GPa (silica)."], "structure": {"cell": {"a": 5.249, "b": 13.999, "c": 25.947}, "sites": [["Si", "4e", 0, 0.25, 0.0257], ["Si", "4e", 0, 0.25, 0.5446], ["Si", "8h", 0, 0.0398, 0.0588], ["Si", "8h", 0, 0.0537, 0.6062], ["Si", "8h", 0, 0.1399, 0.716], ["O", "4a", 0, 0, 0], ["O", "4e", 0, 0.25, 0.6963], ["O", "8g", 0.25, 0.6198, 0.25], ["O", "8h", 0, 0.0678, 0.6677], ["O", "8h", 0, 0.155, 0.0605], ["O", "8h", 0, 0.1573, 0.5803], ["O", "8i", 0.2497, 0.25, 0.9903], ["O", "16j", 0.25, 0.0037, 0.0886]], "relaxed_in": "r²SCAN", "starting_structure": "a calculated one from the Materials Project"}, "ground_state": {"method": "r²SCAN", "program": "dft", "energy_above_hull_meV_per_atom": 25, "band_gap_eV": 6.19, "magnetic_order": "none"}, "notes_on_the_results": {"notes": ["With 2% less and more volume (steps of 0.02 in ln V), and the shape and atoms relaxed, the pressure changes by +1.65 and −1.69 GPa, which is a bulk modulus of 83.5 GPa. Each 1% of volume changes a by 0.19%, b by 0.35% and c by 0.46%.", "The r²SCAN gap changes by +33 meV when squeezed and by −42 meV when stretched. Those make no single slope. The squeezed side alone gives a dE/d ln V of −1.65 eV and the stretched side −2.09, and neither counts as a result.", "The least direct gap changes by +33 meV when squeezed and by −42 meV when stretched. Those make no single slope. The squeezed side alone gives a dE/d ln V of −1.65 eV and the stretched side −2.09, and neither counts as a result.", "Its elastic constants didn't settle whether the structure is mechanically stable, and these results are for it with its symmetry kept.", "The remaining notes are on the crystal's structure and ground state.", "The crystal lies 25 meV per atom above another structure of this formula, a measured one (COD 9005017) in space group P3_221."]}, "run_times": {"this_property": ["r²SCAN relaxation in a fixed cell, 8 runs (48 atoms, 40 k-points): from 29 s (3 steps) to 75 s (5 steps) on 16 vCPUs (Intel Xeon), summing to 7.5 min.", "r²SCAN single point with band energies, 3 runs (48 atoms, 15 k-points, bands at 19 k-points): 21 to 29 s each on 16 vCPUs (Intel Xeon), summing to 72 s.", "Together these used 2.3 vCPU-hours."]}}